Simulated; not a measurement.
{"formula": "K4ThPu3Se8", "space_group": "R-3m", "property": "relaxed structure and formation energy", "method": {"name": "r²SCAN+rVV10", "program": "dft", "known_error": "On compounds of Pa to Cm in our tests, with or without rVV10, it missed over 50 measured formation enthalpies by 0.07 to 0.08 eV per atom and 147 volumes by 2.2% on average."}, "notes": ["A learned potential took the relaxation's first steps, and DFT finished it. No distortion of lower symmetry was looked for, except any that an order of spins or orbitals brings, so the crystal may be unstable against one.", "The values with spin–orbit coupling rest on a further run, with no atom moved and the spins started along c. All the others leave it out. With Pa to Cm we haven't tested the coupling's effect on the formation energy against measurement, and it can differ much between functionals and between programs.", "The hull is built from a list of measured and predicted phases of these elements, in the same method. Most of those were relaxed by a learned potential and then loosely by DFT, which in a few left the potential's cell as it was.", "In our tests the cohesive energies of Th to Cm missed by up to 1 eV per atom.", "The density takes Pu's mass number as 244.", "The states at the Fermi level are averaged over about 0.1 eV.", "A label such as K1 counts that element's sites, in the structure's order.", "The formation energy is relative to bcc K, fcc Th, distorted δ-Pu (not its usual form, antiferromagnetic in r²SCAN+rVV10, unlike the real metal) and trigonal Se.", "Our list of phases has no other structure of this formula, so none was compared.", "A partly filled 5f shell has several states in r²SCAN, and a calculation can end in one that is up to 0.1 eV per atom above the lowest, with another gap and another ranking of the magnetic orders. In our tests, r²SCAN's volumes for metals with moments on plutonium ran from 6% too small to 10% too large.", "The moments on plutonium are the spins alone, without the orbital moment, which opposes the spin and is usually as large or larger. The real moments on plutonium, and their order, may be quite different, and in many such metals they vanish. With five 5f electrons plutonium's real moment is about 1 μB at most, and with six it is zero, so a larger spin here doesn't mean a larger real moment.", "Thorium and plutonium have no stable isotopes, so this crystal is radioactive.", "r²SCAN+rVV10 can give a metal moments that are too large, or that the real one lacks, and can choose the wrong order."], "caution": "Some of these results are doubtful; see the notes after them.", "structure": {"cell": {"a": 8.641, "c": 22.58}, "sites": [["K", "3a", 0, 0, 0], ["K", "9e", 0.5, 0, 0], ["Th", "3b", 0, 0, 0.5], ["Pu", "9d", 0.5, 0, 0.5], ["Se", "6c", 0, 0, 0.2372], ["Se", "18h", 0.1638, 0.8362, 0.5707]], "relaxed_in": "r²SCAN+rVV10", "before_relaxation": {"source": "a calculated one from the Alexandria database", "space_group": "R-3m", "cell": {"a": 8.664, "c": 22.956}, "sites": [["K", "3a", 0, 0, 0], ["K", "9e", 0.5, 0, 0], ["Th", "3b", 0, 0, 0.5], ["Pu", "9d", 0.5, 0, 0.5], ["Se", "6c", 0, 0, 0.2349], ["Se", "18h", 0.1647, 0.8353, 0.5695]]}}, "values": {"formation_energy_eV_per_atom": -1.855, "energy_above_hull_meV_per_atom": 0, "cohesive_energy_eV_per_atom": 4.53, "band_gap_eV": 0.0, "states_at_fermi_level_per_eV_per_atom": 0.59, "unenhanced_sommerfeld_coefficient_mJ_per_K2_per_mol_of_atoms": 1.39, "density_g_per_cm3": 5.98, "volume_Å3_per_atom": 30.42, "magnetic_order": "ferromagnetic", "kind_of_order_is_decided_in_this_method": false, "net_moment_μB_per_formula_unit": 16.0, "formation_energy_with_spin_orbit_eV_per_atom": -1.83, "band_gap_with_spin_orbit_eV": 0.0, "states_at_fermi_level_with_spin_orbit_per_eV_per_atom": 0.6, "dimensions_of_bonding": 3, "is_polar": false, "nearest_neighbours_Å": {"Th–Se": 2.93, "Pu–Se": 2.96, "K–Se": 3.29}, "neighbours": {"K1": "6 Se at 3.34 Å [KSe₆ octahedron, angles 82 to 98°]", "K2": "6 Se (4 at 3.29 and 2 at 3.31 Å) [KSe₆ octahedron, angles 80 to 100°]", "Th": "6 Se at 2.93 Å [ThSe₆ octahedron, angles 87 to 93°]", "Pu": "6 Se (2 at 2.96 and 4 at 2.98 Å) [PuSe₆ octahedron, angles 85 to 95°]", "Se1": "3 Pu at 2.96 Å and 3 K at 3.31 Å", "Se2": "1 Th at 2.93 Å, 2 Pu at 2.98 Å and 3 K (2 at 3.29 and 1 at 3.34 Å)"}, "lowest_mixture_of_other_formulas": [{"formula": "KPuSe2", "space_group": "R-3m", "share_of_atoms": 0.5, "formation_energy_eV_per_atom": -1.837, "structure_is_from": "Alexandria"}, {"formula": "K2ThSe3", "space_group": "C2/m", "share_of_atoms": 0.375, "formation_energy_eV_per_atom": -1.852, "structure_is_from": "Alexandria"}, {"formula": "PuSe", "space_group": "R-3m", "share_of_atoms": 0.125, "formation_energy_eV_per_atom": -1.914, "structure_is_from": "the Materials Project"}], "energy_above_that_mixture_meV_per_atom": -3}, "notes_on_the_results": {"notes": ["Through its 6 Se, Th shares edges with 6 Pu. Through its 6 Se, Pu shares edges with 2 Th and 4 Pu. That count leaves out K.", "The magnetic order is undecided, since the lowest states are too close to rank with confidence.", "Any gap is under 0.05 eV. Its Fermi level lies less than 0.1 eV above a gap of about 0.5 eV, with 1 electron between them for every 16 atoms. DFT can miss strong correlation in the 5f bands of plutonium, so the real states at the Fermi level may be quite different."]}, "run_times": {"relaxation_and_ground_state": ["The learned potential PET-OMat, first guess at the structure, which DFT may not use (16 atoms): 11 s on 4 vCPUs (AMD EPYC).", "r²SCAN+rVV10 single point (16 atoms, 25 k-points, spin-polarised): 3.8 min on 4 vCPUs (Intel Xeon).", "r²SCAN+rVV10 single point, 10 runs (spin-polarised): from 16 s (16 atoms, 98 k-points, light settings) to 29 min (32 atoms, 64 k-points, light settings) on 16 vCPUs, summing to 52 min.", "r²SCAN+rVV10 single point (64 atoms, 64 k-points, spin-polarised, light settings): 18 min on 32 vCPUs (Intel Xeon).", "r²SCAN+rVV10 relaxation (16 atoms, 108 k-points, spin-polarised, 6 steps): 2.2 min on 16 vCPUs (AMD EPYC).", "r²SCAN+rVV10 single point with band energies, 2 runs (16 atoms, 8×8×8 k-mesh, spin-polarised): 96 s (bands at 65 k-points) and 3.2 min (bands at 3 k-points) on 16 vCPUs.", "r²SCAN+rVV10 single point with density of states (16 atoms, 50 k-points, 400-point k-mesh for the density of states, spin-polarised): 1.8 min on 16 vCPUs (Intel Xeon).", "r²SCAN+rVV10+SOC single point with density of states (16 atoms, 50 k-points, 400-point k-mesh for the density of states): 19 min on 16 vCPUs (Intel Xeon).", "Together these used 31 vCPU-hours."]}}